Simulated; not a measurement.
{"formula": "CoPtZn2", "space_group": "P4/mmm", "property": "relaxed structure and formation energy", "method": {"name": "r²SCAN", "program": "our DFT code", "known_error": "On magnetic metals in our tests, it missed measured formation enthalpies by 0.08 eV per atom and volumes by 2% on average. Its competing phases and elements may have used any of our builds. Put on one zero, their energies agreed within 0.13 meV per atom in nine of ten, but about one magnetic run in fifty ended in another state."}, "notes": ["A learned potential took the relaxation's first steps, and DFT finished it. No distortion of lower symmetry was looked for, except any that an order of spins or orbitals brings, so the crystal may be unstable against one.", "The values with spin–orbit coupling rest on a further run, with no atom moved and the spins started along c. All the others leave it out. In our tests on six compounds, our DFT code and VASP differed by 0.01 eV per atom on average in the coupling's effect on the formation energy.", "The hull is built from a list of measured and predicted phases of these elements, in the same method. Most of those were relaxed by a learned potential and then loosely by DFT, which in a few left the potential's cell as it was.", "In our tests the cohesive energies of 22 transition metals missed by 0.4 eV per atom on average, and a compound carries its elements' errors in proportion.", "The states at the Fermi level are averaged over about 0.1 eV.", "The formation energy is relative to ferromagnetic fcc Co (lower in r²SCAN than its usual form), fcc Pt and hcp Zn.", "r²SCAN puts the magnetic metals Cr, Fe and Co too low in energy beside many of their compounds, so one that has been made can seem unstable, most of all where that element is among its competing phases. In our tests, the formation energies of CoSb, Co₂P, Zr₂Co, HfCo₂, FeGe, FeSi and Cr₃Si lay about 0.1 to 0.2 eV per atom above measured ones, but those of Pt's alloys with Cr or Fe (CrPt₃, FePt, FePt₃ and Fe₃Pt) lay about as far below.", "r²SCAN can give a metal moments that are too large, or that the real one lacks, and can choose the wrong order."], "structure": {"cell": {"a": 3.845, "c": 3.601}, "sites": [["Co", "1a", 0, 0, 0], ["Pt", "1c", 0.5, 0.5, 0], ["Zn", "2e", 0, 0.5, 0.5]], "relaxed_in": "r²SCAN", "before_relaxation": {"source": "a calculated one from the Alexandria database", "space_group": "P4/mmm", "cell": {"a": 3.898, "c": 3.564}, "sites": [["Co", "1a", 0, 0, 0], ["Pt", "1c", 0.5, 0.5, 0], ["Zn", "2e", 0, 0.5, 0.5]]}}, "values": {"formation_energy_eV_per_atom": -0.31, "energy_above_hull_meV_per_atom": 74, "cohesive_energy_eV_per_atom": 3.65, "band_gap_eV": 0.0, "states_at_fermi_level_per_eV_per_atom": 0.29, "unenhanced_sommerfeld_coefficient_mJ_per_K2_per_mol_of_atoms": 0.67, "density_g_per_cm3": 12.0, "volume_Å3_per_atom": 13.31, "magnetic_order": "antiferromagnetic", "kind_of_order_is_decided_in_this_method": true, "net_moment_μB_per_formula_unit": 0.0, "formation_energy_with_spin_orbit_eV_per_atom": -0.295, "band_gap_with_spin_orbit_eV": 0.0, "states_at_fermi_level_with_spin_orbit_per_eV_per_atom": 0.29, "dimensions_of_bonding": 3, "is_polar": false, "nearest_neighbours_Å": {"Co–Zn": 2.63, "Pt–Zn": 2.63}, "neighbours": {"Co": "8 Zn at 2.63 Å and 4 Pt at 2.72 Å [cuboctahedron]", "Pt": "8 Zn at 2.63 Å and 4 Co at 2.72 Å [cuboctahedron]", "Zn": "4 Co at 2.63 Å, 4 Pt at 2.63 Å and 4 Zn at 2.72 Å [cuboctahedron]"}, "shortest_distances_of_other_pairs_Å": {"Co–Co": 3.6, "Pt–Pt": 3.6}, "lowest_mixture_of_other_formulas": [{"formula": "PtZn2", "space_group": "Cmcm", "share_of_atoms": 0.75, "formation_energy_eV_per_atom": -0.512, "structure_is_from": "Alexandria"}, {"formula": "Co", "share_of_atoms": 0.25}], "energy_above_that_mixture_meV_per_atom": 74}, "notes_on_the_results": {"notes": ["Another structure of this formula, one built by analogy with a form of RhPtZn₂, in space group Fm-3m, lies 13 meV per atom below the crystal. That structure has a formation energy of −0.323 eV per atom and 13.3 Å³ per atom, and is listed with 4 atoms in its primitive cell. On its own mesh of k-points, that structure's gap is zero in r²SCAN.", "Its electrons could fill whole bands, but these overlap the next by at least 1.80 eV."]}, "run_times": {"relaxation_and_ground_state": ["The learned potential PET-OMat, first guess at the structure, which DFT may not use (4 atoms): 8 s on 4 vCPUs (Intel Xeon).", "Our DFT code, r²SCAN single point, 11 runs: from 7 s (4 atoms, 588 k-points, light settings) to 35 s (8 atoms, 384 k-points, spin-polarised, light settings) on 4 vCPUs (Intel Xeon), summing to 3.3 min.", "Our DFT code, r²SCAN single point, 4 runs (spin-polarised): from 16 s (16 atoms, 160 k-points, light settings) to 1.9 min (16 atoms, 936 k-points) on 16 vCPUs (Intel Xeon), summing to 3.1 min.", "Our DFT code, r²SCAN relaxation (4 atoms, 686 k-points, spin-polarised, 7 steps): 30 s on 4 vCPUs (Intel Xeon).", "Our DFT code, r²SCAN relaxation, 3 runs (spin-polarised): from 14 s (4 atoms, 3,744 k-points, 5 steps) to 2.3 min (16 atoms, 936 k-points, 5 steps) on 16 vCPUs (Intel Xeon), summing to 3.3 min.", "Our DFT code, r²SCAN single point with band energies (8 atoms, 1,872 k-points, bands at 342 k-points, spin-polarised): 41 s on 16 vCPUs (Intel Xeon).", "Our DFT code, r²SCAN single point with density of states (8 atoms, 160 k-points, 1,280-point k-mesh for the density of states, spin-polarised): 18 s on 16 vCPUs (Intel Xeon).", "Our DFT code, r²SCAN+SOC single point with density of states (8 atoms, 160 k-points, 1,280-point k-mesh for the density of states): 61 s on 16 vCPUs (Intel Xeon).", "Together these used 2.5 vCPU-hours."]}}